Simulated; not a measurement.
{"formula": "Ag2Te2O7", "space_group": "Imma", "property": "electric field gradients and quadrupole couplings", "method": {"name": "r²SCAN", "program": "dft", "known_error": "In our tests on 74 crystals, 83 quadrupole couplings of various elements lay typically 10% from the measured ones, and within 25% four times in five, though small ones can be far off."}, "notes": ["The gradients are for atoms at rest. Vzz is the tensor's principal value of largest size. A coupling is the size of eQVzz/h, for the isotope's tabulated quadrupole moment Q (Stone, IAEA, INDC(NDS)-0833, 2021). A site's number counts its element's sites in the structure's order.", "Spin–orbit coupling is left out, which can move the gradients at and beside Te. In our tests it moved some heavy elements' by next to nothing, and Bi's in Bi₂Se₃ by over half.", "The remaining notes are on the crystal's structure and ground state.", "r²SCAN puts Cu's and Ag's filled d levels too high, so such a compound's gap is typically 0.8 to 1.5 eV too narrow, and can close."], "values": {"sites": {"Ag1": {"Vzz_1e21_V_per_m2": 6.77, "asymmetry": 0.63}, "Ag2": {"Vzz_1e21_V_per_m2": 8.49, "asymmetry": 0.04}, "Te1": {"Vzz_1e21_V_per_m2": -35.0, "asymmetry": 0.21}, "Te2": {"Vzz_1e21_V_per_m2": 10.6, "asymmetry": 0.03}, "O1": {"Vzz_1e21_V_per_m2": 15.1, "asymmetry": 0.37, "Vzz_axis": "along a", "isotope": "17O", "quadrupole_coupling_size_MHz": 9.34, "highest_NQR_line_MHz": 2.73}, "O2": {"Vzz_1e21_V_per_m2": 16.5, "asymmetry": 0.1, "Vzz_axis": "towards a neighbouring Te", "isotope": "17O", "quadrupole_coupling_size_MHz": 10.2, "highest_NQR_line_MHz": 3.06}, "O3": {"Vzz_1e21_V_per_m2": 14.8, "asymmetry": 0.56, "Vzz_axis": "at 16° to its shortest bond (to Te)", "isotope": "17O", "quadrupole_coupling_size_MHz": 9.15, "highest_NQR_line_MHz": 2.6}}}, "structure": {"cell": {"a": 7.299, "b": 10.229, "c": 7.578}, "sites": [["Ag", "4a", 0, 0, 0], ["Ag", "4c", 0.25, 0.25, 0.25], ["Te", "4b", 0, 0, 0.5], ["Te", "4d", 0.25, 0.25, 0.75], ["O", "4e", 0, 0.25, 0.8394], ["O", "8h", 0, 0.0837, 0.2826], ["O", "16j", 0.2023, 0.1205, 0.5731]], "relaxed_in": "r²SCAN", "starting_structure": "a calculated one from the Materials Project"}, "ground_state": {"method": "r²SCAN", "program": "dft", "energy_above_hull_meV_per_atom": 0, "magnetic_order": "none"}, "notes_on_the_results": {"notes": ["By Löwdin's projections, O1's p orbital along the axis of Vzz holds 1.44 electrons, and the two across it 1.83 each on average; O2's p orbital along the axis of Vzz holds 1.40 electrons, and the two across it 1.83 each on average; O3's p orbital along the axis of Vzz holds 1.44 electrons, and the two across it 1.82 each on average. These counts move charge from anions to cations, so they compare only between sites with like neighbours, and to about 0.03 electron. In our tests such counts followed large changes of a gradient, but not always those of about 10%.", "At Ag1, Ag2, Te1 and Te2, a coarser mesh of k-points may change the gradient by up to a quarter, or by 0.04 × 10²¹ V/m² where it is small.", "The remaining notes are on the crystal's structure and ground state.", "Spin–orbit coupling takes the ground state's density of states at the Fermi level from 0.09 to 0.04 per eV per atom."]}, "run_times": {"this_property": ["r²SCAN single point with electric field gradients, 2 runs (22 atoms): 13 s (7×7×7 k-mesh) and 25 s (9×9×9 k-mesh) on 16 vCPUs (AMD EPYC).", "r²SCAN single point (22 atoms, 7×7×7 k-mesh): 13 s on 16 vCPUs (AMD EPYC).", "Together these used 14 vCPU-minutes."]}}